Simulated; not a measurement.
{"subject": "A step of wet etching: the Si–Si bond of SiHF–Si on an edge of a ten-atom cage cut from silicon and capped with H, as on a (100) face, attacked in water by HO₂⁻, as an oxidant, with 3 further water molecules", "context": "The cluster is a free molecule that stands for one site of silicon, with no lattice to hold it. The etchant is met in the SC-1 clean. Clusters and etchants are crossed systematically, so this needn't be a workable etch, and one step's rate isn't a film's etch rate.", "cluster_smiles": "F[SiH:1]1[SiH]2[SiH2][SiH]3[SiH2][SiH]([SiH2]2)[SiH2][SiH:2]1[SiH2]3", "etchant_smiles": "[O-:3][OH:4]", "numbered_atoms": "1 is the centre, 2 leaves it, and 3 or an atom like it attacks, and parts from 4. Protons on N, O, S and halogens are free to move, so the names are of the starting forms.", "total_charge": -1, "method": {"search": "A learned potential (OrbMol-v2), with a correction for the solvent that we fitted to DFT, searched at random for the complexes, intermediates and saddles, with protons passing directly or by way of the other molecules. It kept only paths on which the named etchant breaks the named bond, though a water may bind the centre too, and which leave the cluster's other bonds whole. So an attack by another of the molecules, on another bond or on a capping group may be faster. Most of that search ran on a quicker network that we taught to copy the potential, which then refined the lowest. All structures are closed shells, so no path by way of radicals, or of the solid's own electrons and holes, was searched.", "structures_and_vibrations": "B3LYP-D4 in PySCF, in a C-PCM continuum of water with SMD's radii (but at least 2 Å for metals), then converged the lowest candidates, followed each saddle downhill to both its ends by relaxations in short steps, and gave the vibrations, by differences of its forces. Its basis is def2-SVP on H to F, and def2-TZVP on heavier atoms without the main groups' f functions, with diffuse functions on N, chalcogens and halogens. Every structure, vibration and energy here is from DFT or beyond. ", "energies": "Final energies are single points by PySCF, in the def2-TZVPD basis with density fitting, in SMD's continuum of water at 25 °C, with SMD18's radii for Br and I and at least 2 Å for each metal. Elements past Kr have def2's scalar-relativistic core potentials, and there is no other relativity, no spin–orbit coupling and no counterpoise correction. The second continuum is C-PCM, with 1.2 times the van der Waals radii (1.32 Å for H, and at least 2.4 Å for metals) and no surface tensions. The values in a vacuum are on the same structures. There most ions with two or more negative charges don't bind their last electrons, which only the basis holds in. CCSD(T) is a composite estimate of its basis limit in a vacuum, with ωB97M-V's solvation energy added: Hartree–Fock in quadruple zeta, MP2's correlation extrapolated from triple and quadruple zeta (both by PySCF), and Psi4's DLPNO-CCSD(T) less its local MP2 in triple zeta, with its normal cut-offs, but for a tight one on pairs and looser ones on triples. The bases are jun-cc-pV(n+d)Z for H, B to F and Al to Cl, cc-pwCVnZ for the d block, and aug-cc-pwCVnZ less its highest diffuse shell for the heavier p block, with core potentials from Cu on. The d block's outer cores and the heavier p block's d shells are correlated, and other cores are frozen. On 14 small reactions of ours, the local approximation was 0.014 eV (0.6% of their mean size) from canonical CCSD(T) on average, and at most 0.04 eV (3%), and bound every complex a little too weakly.", "charges_and_bond_orders": "Charges, Wiberg's bond orders (both in intrinsic atomic orbitals) and frontier levels are ωB97M-V's in SMD. Atoms are numbered by their lines in that point's own structure, and angles are in degrees.", "free_energies": "A free energy adds to each method's energy the zero-point and thermal terms of a rigid rotor and harmonic oscillator, with Grimme's free-rotor entropy for soft modes, at 1 mol/L. Each state is the lowest arrangement that was found for it, with no symmetry number or entropy of conformers, so values are for one bond. Changes of conformer and of hydrogen bonds, the moves of protons away from an intermediate's centre or within the reactants' and products' complexes, and a metal's uptake of water are all taken to be fast.", "barriers_and_rates": "The barrier is the largest rise in free energy along the path, from the separate reactants, their complex, or any intermediate that is reached before that rise's top. B3LYP-D4, with estimated thermal terms, judges which minima off the path are so reached. But where such a minimum seemed deep enough to raise the barrier, and its way in lay within about 30 kJ/mol of that top, ωB97M-V at 25 °C settles it for all methods. Every method's barrier is along the path that is lowest by ωB97M-V, which needn't be its own lowest. Rates are Eyring's, with no tunnelling or recrossing. The continuum is that of pure water at 25 °C at every temperature, which is a rough stand-in for a hot or concentrated bath, and its own entropy is counted in the energy. Bringing molecules together costs a gas's entropy here, so a barrier from the separate reactants probably grows too fast with temperature, by roughly 15 kJ/mol in 100 K, and these rates give no reliable activation energy."}, "known_errors": "These calculations missed their check against measurements, in every method. On 31 measured rates of molecules in water, ωB97M-V's barriers are 13 kJ/mol (17%) off on average, which is over a hundredfold in rate. It orders 49 of 53 clearly different pairs of molecules' rates rightly, but its differences are about as far off as the measured ones are large. Against 19 etch rates of Si, Ge and their compounds, each taken as one site's barrier, it's 27 kJ/mol (30%) off, and orders only 16 of 21 clear pairs rightly, so it doesn't predict selectivities. Its 22 activation energies are 30 kJ/mol (51%) too low on average. No molecule tested an oxidation, fluoride's attack on Si, or any bond of Si or Ge but Si–O, and nothing tested HfO₂, ZrO₂, a low-k film or any III–V compound but AlN. For Si–Si and Si–H bonds, ωB97M-V's barriers are 4 kJ/mol (5%) off on average against five etch rates of silicon, in baths with no oxidant. In our oxidations by peroxides, ωB97M-V is on average 14 kJ/mol (about 12% of the barrier) above CCSD(T) at 100 highest saddles whose O–O is over 1.7 Å, by up to 49, but on average level with it at 292 shorter ones. So a barrier with a long O–O is probably too high, and its choice between two mechanisms with unlike O–O lengths is unreliable. The products' complex is the lowest oxidised form that was found, which may lie further steps beyond the last saddle. In our own tests, three new searches in place of the one, with an earlier and less thorough way of following them up, moved 102 barriers by 4 kJ/mol (6%) on average, 13 of them by over 10, and by at most 26. Converging and vibrating the structures again in a triple-zeta basis on every atom moved 21 smaller cases' barriers by 1.2 kJ/mol (1.4%) on average, and by at most 4. The forces leave out the grid's response. Adding it, on a finer grid, moved 34 structures' free energies by 0.3 kJ/mol on average (0.4% of a typical barrier), and by at most 3.", "separate_reactants": {"about": "The zero of every level is the cluster alone at 1 mol/L, and the etchant together with its waters at 1 mol/L, each in the continuum. The etchant's waters are arranged as in a further search, for forms with fewer hydrogen bonds, whose softer vibrations lower the free energy. ", "cluster": {"centre": "Si2", "centre's_charge": 0.78, "centre's_neighbours": [{"atoms": "Si2–Si10", "group": "SiH(Si)(Si), which leaves", "length_ang": 2.346, "bond_order": 0.96, "charge": -0.01}, {"atoms": "Si2–F1", "group": "F", "length_ang": 1.648, "bond_order": 0.6, "charge": -0.59, "hydrogen_bonds_accepted": 0, "angle_from_the_leaving_atom": 109}, {"atoms": "Si2–Si3", "group": "SiH(Si)(Si)", "length_ang": 2.346, "bond_order": 0.96, "charge": -0.01, "angle_from_the_leaving_atom": 111}, {"atoms": "Si2–H12", "group": "H", "length_ang": 1.487, "bond_order": 0.92, "charge": -0.13, "angle_from_the_leaving_atom": 111}], "highest_filled_eV": -9.369, "lowest_empty_eV": 0.244}, "etchant_with_its_waters": {"molecules": "HO₂⁻ + 3 H₂O", "highest_filled_eV": -8.871, "imaginary_modes_counted_as_real_per_cm": ["54i"]}}, "mechanism": "oxidation in several steps", "lowest_path_found": [{"point": "the reactants' complex", "molecules": "Si₁₀H₁₅F + HO₂⁻ + 3 H₂O", "free_energy_at_25_C_kJ_per_mol": {"ωB97M-V": 32.5, "PBE0-D3(BJ)": 34.3, "r²SCAN-D4": 31.5, "LC-ωPBE-D3(BJ)": 36.0, "ωB97M-V in C-PCM": 40.9}, "energy_without_thermal_terms_by_ωB97M-V_kJ_per_mol": -24.5, "centre": "Si2", "centre's_charge": 0.76, "centre's_neighbours": [{"atoms": "Si2–Si10", "group": "SiH(Si)(Si), which leaves", "length_ang": 2.344, "bond_order": 0.97, "charge": -0.0}, {"atoms": "Si2–F1", "group": "F", "length_ang": 1.658, "bond_order": 0.58, "charge": -0.57, "hydrogen_bonds_accepted": 1, "angle_from_the_leaving_atom": 108}, {"atoms": "Si2–Si3", "group": "SiH(Si)(Si)", "length_ang": 2.345, "bond_order": 0.97, "charge": -0.01, "angle_from_the_leaving_atom": 112}, {"atoms": "Si2–H17", "group": "H", "length_ang": 1.487, "bond_order": 0.92, "charge": -0.13, "angle_from_the_leaving_atom": 112}], "imaginary_modes_counted_as_real_per_cm": ["35i"]}, {"point": "held point 1", "what": "No lower saddle was found for this part, in which Si2–O12 forms. In its place this is the structure relaxed with Si2–O12 held apart, from which DFT falls to the bonded side when it's let go.", "force_left_on_that_bond_eV_per_ang": 0.11, "free_energy_at_25_C_kJ_per_mol": {"ωB97M-V": 35.7, "PBE0-D3(BJ)": 39.5, "r²SCAN-D4": 34.0, "LC-ωPBE-D3(BJ)": 40.3, "ωB97M-V in C-PCM": 39.1}, "energy_without_thermal_terms_by_ωB97M-V_kJ_per_mol": -29.3, "centre": "Si2", "centre's_charge": 0.77, "centre's_neighbours": [{"atoms": "Si2–Si10", "group": "SiH(Si)(Si), which leaves", "length_ang": 2.347, "bond_order": 0.96, "charge": -0.01}, {"atoms": "Si2–F1", "group": "F", "length_ang": 1.652, "bond_order": 0.59, "charge": -0.6, "hydrogen_bonds_accepted": 0, "angle_from_the_leaving_atom": 107}, {"atoms": "Si2–Si3", "group": "SiH(Si)(Si)", "length_ang": 2.347, "bond_order": 0.96, "charge": -0.01, "angle_from_the_leaving_atom": 111}, {"atoms": "Si2–O12", "group": "O(O)", "length_ang": 3.766, "bond_order": 0, "charge": -0.58, "hydrogen_bonds_accepted": 2, "angle_from_the_leaving_atom": 81}, {"atoms": "Si2–H17", "group": "H", "length_ang": 1.484, "bond_order": 0.92, "charge": -0.13, "angle_from_the_leaving_atom": 113}]}, {"point": "intermediate 1", "what": "an adduct", "molecules": "Si₁₀H₁₆O₂F⁻ + 3 H₂O", "free_energy_at_25_C_kJ_per_mol": {"ωB97M-V": -24.8, "PBE0-D3(BJ)": -9.8, "r²SCAN-D4": -18.1, "LC-ωPBE-D3(BJ)": -14.9, "ωB97M-V in C-PCM": -29.3}, "energy_without_thermal_terms_by_ωB97M-V_kJ_per_mol": -102.1, "centre": "Si2", "centre's_charge": 0.79, "centre's_neighbours": [{"atoms": "Si2–Si10", "group": "SiH(Si)(Si), which leaves", "length_ang": 2.355, "bond_order": 0.93, "charge": 0.01}, {"atoms": "Si2–F1", "group": "F", "length_ang": 1.803, "bond_order": 0.39, "charge": -0.65, "hydrogen_bonds_accepted": 1, "angle_from_the_leaving_atom": 93}, {"atoms": "Si2–Si3", "group": "SiH(Si)(Si)", "length_ang": 2.372, "bond_order": 0.9, "charge": -0.01, "angle_from_the_leaving_atom": 112}, {"atoms": "Si2–O12", "group": "O(O)", "length_ang": 1.859, "bond_order": 0.47, "charge": -0.53, "hydrogen_bonds_accepted": 1, "angle_from_the_leaving_atom": 95}, {"atoms": "Si2–H17", "group": "H", "length_ang": 1.493, "bond_order": 0.89, "charge": -0.17, "angle_from_the_leaving_atom": 120}]}, {"point": "saddle 1", "what": "Between the two ends of its descents, Si10–O12 forms, Si2–Si10 breaks, O12–O13 breaks and H34 moves from O14 to O13.", "unstable_mode_per_cm": "329i", "that_mode_mostly_changes": ["O12–O13", "Si10–O12"], "free_energy_at_25_C_kJ_per_mol": {"ωB97M-V": 4.2, "PBE0-D3(BJ)": 0.7, "r²SCAN-D4": -28.0, "LC-ωPBE-D3(BJ)": 32.3, "ωB97M-V in C-PCM": -0.9}, "energy_without_thermal_terms_by_ωB97M-V_kJ_per_mol": -72.5, "centre": "Si2", "centre's_charge": 1.03, "centre's_neighbours": [{"atoms": "Si2–Si10", "group": "SiH(Si)(Si), which leaves", "length_ang": 2.522, "bond_order": 0.63, "charge": -0.04}, {"atoms": "Si2–F1", "group": "F", "length_ang": 1.702, "bond_order": 0.47, "charge": -0.65, "hydrogen_bonds_accepted": 0, "angle_from_the_leaving_atom": 164}, {"atoms": "Si2–Si3", "group": "SiH(Si)(Si)", "length_ang": 2.367, "bond_order": 0.89, "charge": -0.06, "angle_from_the_leaving_atom": 98}, {"atoms": "Si2–O12", "group": "O(O)", "length_ang": 1.71, "bond_order": 0.66, "charge": -0.58, "hydrogen_bonds_accepted": 0, "angle_from_the_leaving_atom": 70}, {"atoms": "Si2–H17", "group": "H", "length_ang": 1.497, "bond_order": 0.84, "charge": -0.21, "angle_from_the_leaving_atom": 90}], "other_changing_bonds": [{"atoms": "Si10–O12", "length_ang": 2.507, "bond_order": 0.14}, {"atoms": "O12–O13", "length_ang": 1.603, "bond_order": 0.83}]}, {"point": "the products' complex", "molecules": "Si₁₀H₁₆O₂F⁻ + 3 H₂O", "free_energy_at_25_C_kJ_per_mol": {"ωB97M-V": -519.4, "PBE0-D3(BJ)": -485.8, "r²SCAN-D4": -502.4, "LC-ωPBE-D3(BJ)": -503.6, "ωB97M-V in C-PCM": -524.7}, "energy_without_thermal_terms_by_ωB97M-V_kJ_per_mol": -605.9, "centre": "Si2", "centre's_charge": 1.31, "centre's_neighbours": [{"atoms": "Si2–Si10", "group": "SiH(O)(Si)(Si), which leaves", "length_ang": 3.151, "bond_order": 0, "charge": 0.69}, {"atoms": "Si2–F1", "group": "F", "length_ang": 1.777, "bond_order": 0.43, "charge": -0.68, "hydrogen_bonds_accepted": 0}, {"atoms": "Si2–Si3", "group": "SiH(Si)(Si)", "length_ang": 2.358, "bond_order": 0.87, "charge": -0.04}, {"atoms": "Si2–O12", "group": "O(Si)", "length_ang": 1.791, "bond_order": 0.5, "charge": -1.01, "hydrogen_bonds_accepted": 1}, {"atoms": "Si2–O13", "group": "OH", "length_ang": 1.697, "bond_order": 0.69, "charge": -0.88, "hydrogen_bonds_accepted": 1}, {"atoms": "Si2–H17", "group": "H", "length_ang": 1.492, "bond_order": 0.82, "charge": -0.24}]}], "barrier": {"at_25_C_kJ_per_mol": {"ωB97M-V": 35.7, "PBE0-D3(BJ)": 39.5, "r²SCAN-D4": 34.0, "LC-ωPBE-D3(BJ)": 47.2, "ωB97M-V in C-PCM": 40.9}, "range_over_the_methods_kJ_per_mol": 13.2, "that_range_as_percent_of_ωB97M-V's_barrier": 37, "by_ωB97M-V_it_runs": "from the separate reactants to held point 1", "its_parts_by_ωB97M-V_kJ_per_mol": {"energy_in_a_vacuum": -72.9, "the_continuum": 43.6, "zero_point_energy": 7.1, "thermal_enthalpy": -1.4, "minus_T_times_entropy": 59.3}, "the_same_rise_by_the_structures'_B3LYP-D4_kJ_per_mol": 43.0}, "rates": [{"celsius": 25, "barrier_by_ωB97M-V_kJ_per_mol": 35.7, "log10_of_the_rate_per_second_with_1_mol_per_L_of_etchant": {"ωB97M-V": 6.5, "PBE0-D3(BJ)": 5.9, "r²SCAN-D4": 6.8, "LC-ωPBE-D3(BJ)": 4.5, "ωB97M-V in C-PCM": 5.6}, "log10_of_the_dilute_rate_constant_from_the_separate_reactants_by_ωB97M-V_L_per_mol_s": 6.5}, {"celsius": 80, "barrier_by_ωB97M-V_kJ_per_mol": 46.5, "log10_of_the_rate_per_second_with_1_mol_per_L_of_etchant": {"ωB97M-V": 6.0, "PBE0-D3(BJ)": 5.4, "r²SCAN-D4": 6.2, "LC-ωPBE-D3(BJ)": 5.3, "ωB97M-V in C-PCM": 5.4}}], "other_minima": [{"point": "intermediate 2", "what": "an adduct", "molecules": "Si₁₀H₁₆OF⁻ + H₂O₂ + 2 H₂O", "free_energy_at_25_C_kJ_per_mol": {"ωB97M-V": -5.4, "PBE0-D3(BJ)": 0.5, "r²SCAN-D4": -3.8, "LC-ωPBE-D3(BJ)": 8.4, "ωB97M-V in C-PCM": -11.8}, "energy_without_thermal_terms_by_ωB97M-V_kJ_per_mol": -86.9, "centre": "Si2", "centre's_charge": 0.97, "centre's_neighbours": [{"atoms": "Si2–Si10", "group": "SiH(Si)(Si), which leaves", "length_ang": 2.482, "bond_order": 0.75, "charge": -0.11}, {"atoms": "Si2–F1", "group": "F", "length_ang": 1.821, "bond_order": 0.36, "charge": -0.65, "hydrogen_bonds_accepted": 1, "angle_from_the_leaving_atom": 174}, {"atoms": "Si2–Si3", "group": "SiH(Si)(Si)", "length_ang": 2.366, "bond_order": 0.89, "charge": -0.04, "angle_from_the_leaving_atom": 98}, {"atoms": "Si2–O15", "group": "OH", "length_ang": 1.7, "bond_order": 0.68, "charge": -0.88, "hydrogen_bonds_accepted": 1, "angle_from_the_leaving_atom": 88}, {"atoms": "Si2–H17", "group": "H", "length_ang": 1.497, "bond_order": 0.85, "charge": -0.2, "angle_from_the_leaving_atom": 89}]}], "ways_into_side_wells": [{"from": "the reactants' complex", "to": "intermediate 2", "point": "saddle 2", "what": "Between the two ends of its descents, Si2–O14 forms, H33 moves from O15 to O12 and H36 moves from O14 to O15.", "unstable_mode_per_cm": "780i", "that_mode_mostly_changes": ["O15–H33", "O12–H33"], "free_energy_at_25_C_kJ_per_mol": {"ωB97M-V": 38.3, "PBE0-D3(BJ)": 42.7, "r²SCAN-D4": 34.9, "LC-ωPBE-D3(BJ)": 38.8, "ωB97M-V in C-PCM": 36.7}, "energy_without_thermal_terms_by_ωB97M-V_kJ_per_mol": -21.8, "centre": "Si2", "centre's_charge": 0.74, "centre's_neighbours": [{"atoms": "Si2–Si10", "group": "SiH(Si)(Si), which leaves", "length_ang": 2.349, "bond_order": 0.95, "charge": 0.02}, {"atoms": "Si2–F1", "group": "F", "length_ang": 1.752, "bond_order": 0.44, "charge": -0.64, "hydrogen_bonds_accepted": 1, "angle_from_the_leaving_atom": 95}, {"atoms": "Si2–Si3", "group": "SiH(Si)(Si)", "length_ang": 2.356, "bond_order": 0.95, "charge": 0.0, "angle_from_the_leaving_atom": 112}, {"atoms": "Si2–O14", "group": "OH₂", "length_ang": 2.13, "bond_order": 0.3, "charge": -0.76, "hydrogen_bonds_accepted": 0, "angle_from_the_leaving_atom": 91}, {"atoms": "Si2–H17", "group": "H", "length_ang": 1.476, "bond_order": 0.92, "charge": -0.14, "angle_from_the_leaving_atom": 123}], "other_changing_bonds": [{"atoms": "O12–H33", "length_ang": 1.196, "bond_order": 0.44}, {"atoms": "O14–H36", "length_ang": 1.071, "bond_order": 0.58}, {"atoms": "O15–H33", "length_ang": 1.23, "bond_order": 0.42}, {"atoms": "O15–H36", "length_ang": 1.419, "bond_order": 0.27}], "other_imaginary_modes_counted_as_real_per_cm": ["4i"]}, {"from": "the reactants' complex", "to": "an intermediate with the bond whole", "point": "saddle 3", "what": "Between the two ends of its descents, Si10–O13 forms.", "unstable_mode_per_cm": "39i", "that_mode_mostly_changes": ["Si10–O13"], "free_energy_at_25_C_kJ_per_mol": {"ωB97M-V": 53.3, "PBE0-D3(BJ)": 58.3, "r²SCAN-D4": 50.0, "LC-ωPBE-D3(BJ)": 61.3, "ωB97M-V in C-PCM": 58.8}, "energy_without_thermal_terms_by_ωB97M-V_kJ_per_mol": -18.6, "centre": "Si2", "centre's_charge": 0.77, "centre's_neighbours": [{"atoms": "Si2–Si10", "group": "SiH(Si)(Si), which leaves", "length_ang": 2.34, "bond_order": 0.96, "charge": 0.07}, {"atoms": "Si2–F1", "group": "F", "length_ang": 1.644, "bond_order": 0.6, "charge": -0.59, "hydrogen_bonds_accepted": 0, "angle_from_the_leaving_atom": 115}, {"atoms": "Si2–Si3", "group": "SiH(Si)(Si)", "length_ang": 2.35, "bond_order": 0.96, "charge": -0.01, "angle_from_the_leaving_atom": 112}, {"atoms": "Si2–H17", "group": "H", "length_ang": 1.49, "bond_order": 0.92, "charge": -0.14, "angle_from_the_leaving_atom": 109}], "other_changing_bonds": [{"atoms": "Si10–O13", "length_ang": 2.816, "bond_order": 0.05}]}], "net_reaction": {"about": "That bond's reaction with the neutral reagent, between separate molecules in the continuum with no explicit water, each at 1 mol/L but for water, which is pure. The path's own products may differ from these, as by taking up water. Against eight measured equilibria, ωB97M-V's net reactions are 28 kJ/mol (109%) too favourable for the four in which HF replaces a borate's OH, and 6 (47%) off on average for the rest.", "smiles": "F[SiH]1[SiH]2[SiH2][SiH]3[SiH2][SiH]([SiH2]2)[SiH2][SiH]1[SiH2]3 + OO >> F[SiH]1O[SiH]2[SiH2][SiH]3[SiH2][SiH]([SiH2]2)[SiH2][SiH]1[SiH2]3 + O", "free_energy_at_25_C_kJ_per_mol": {"ωB97M-V": -500.2, "PBE0-D3(BJ)": -474.2, "r²SCAN-D4": -489.6, "LC-ωPBE-D3(BJ)": -488.8, "CCSD(T)": -506.0, "ωB97M-V in C-PCM": -502.4}, "energy_without_thermal_terms_by_ωB97M-V_kJ_per_mol": -515.2}, "other_saddles_or_held_points": {"about": "These are the structures' own B3LYP-D4 energies, with no thermal terms, above the reactants' complex. None is on the paths above.", "list": [{"between": ["intermediate 2", "an intermediate with the bond broken and a new group on the centre"], "is_a_saddle": true, "energy_kJ_per_mol": 0.0, "changing_bonds_ang": ["Si–Si 2.97"]}, {"between": ["the products' complex", "an intermediate with the bond broken and a new group on the centre"], "is_a_saddle": true, "energy_kJ_per_mol": 13.1, "changing_bonds_ang": ["Si–O 2.73", "O–O 1.64", "O–H 2.08"]}, {"between": ["intermediate 1", "an intermediate with the bond whole"], "is_a_saddle": true, "energy_kJ_per_mol": 17.9, "changing_bonds_ang": ["Si–O 2.65", "Si–O 2.23"]}]}, "starts_in_the_search": 5805, "doubts": ["Some of these results are doubtful; see the notes after them."], "series": ["A bond on an edge of a ten-atom cage cut from silicon and capped with H, as on a (100) face, in which what changes is the centre's groups", "SiHF–Si on an edge of a ten-atom cage cut from silicon and capped with H, as on a (100) face with each etchant"], "structures_ang": {"the separate cluster": ["F -0.754 -3.280 1.879", "Si 0.058 -1.846 1.924", "Si 1.551 -1.776 0.116", "Si 2.694 0.276 0.204", "Si 1.166 2.051 0.071", "Si -0.038 1.891 -1.937", "Si -1.201 -0.147 -2.011", "Si 0.331 -1.922 -1.885", "Si -2.692 -0.261 -0.201", "Si -1.504 -0.098 1.818", "Si -0.322 1.932 1.881", "H 0.779 -1.851 3.225", "H 2.516 -2.908 0.225", "H 3.473 0.363 1.470", "H 3.652 0.344 -0.934", "H 1.904 3.347 0.119", "H -1.000 3.023 -2.037", "H 0.899 1.978 -3.092", "H -1.965 -0.242 -3.289", "H -0.391 -3.223 -1.938", "H 1.267 -1.865 -3.041", "H -3.677 0.852 -0.287", "H -3.442 -1.546 -0.240", "H -2.432 -0.191 2.981", "H -1.295 3.058 1.814", "H 0.423 2.041 3.166"], "the reactants' complex": ["F 1.641 -0.093 2.217", "Si 2.246 0.196 0.701", "Si 1.145 2.052 -0.216", "Si 2.077 2.420 -2.344", "Si 1.758 0.532 -3.700", "Si -0.534 0.056 -3.876", "Si -1.443 -0.331 -1.746", "Si -1.147 1.617 -0.471", "Si -0.351 -2.178 -0.794", "Si 1.945 -1.730 -0.600", "Si 2.854 -1.299 -2.724", "O -1.620 -0.328 3.166", "O -0.673 -1.425 3.372", "O -3.062 -0.379 5.364", "O -0.240 1.869 3.692", "O -3.493 -1.205 1.545", "H 3.687 0.484 0.929", "H 1.371 3.242 0.654", "H 1.417 3.605 -2.956", "H 3.532 2.714 -2.218", "H 2.331 0.790 -5.053", "H -1.233 1.203 -4.520", "H -0.726 -1.143 -4.739", "H -2.899 -0.626 -1.879", "H -1.759 2.762 -1.202", "H -1.811 1.505 0.851", "H -0.537 -3.361 -1.680", "H -0.914 -2.507 0.541", "H 2.655 -2.873 0.043", "H 2.683 -2.509 -3.574", "H 4.311 -1.020 -2.601", "H 0.126 -1.100 2.919", "H -3.653 -1.141 5.272", "H -2.511 -0.377 4.517", "H 0.647 1.670 3.359", "H -0.769 1.037 3.488", "H -2.764 -0.879 2.163", "H -4.284 -1.251 2.101"], "held point 1": ["F -3.267 -0.676 2.314", "Si -2.125 0.056 1.372", "Si -2.565 -0.586 -0.843", "Si -2.675 -2.933 -0.844", "Si -0.620 -3.819 -0.129", "Si 1.090 -3.097 -1.569", "Si 1.212 -0.750 -1.547", "Si -0.855 0.026 -2.331", "Si 1.718 -0.134 0.657", "Si -0.039 -0.741 2.092", "Si -0.180 -3.087 2.060", "O 0.060 2.685 -0.210", "O -0.997 3.568 -0.708", "O 0.531 3.527 2.183", "O 2.208 3.407 -1.415", "O 3.021 4.331 1.123", "H -2.316 1.509 1.611", "H -3.871 -0.015 -1.284", "H -2.982 -3.418 -2.219", "H -3.765 -3.396 0.059", "H -0.693 -5.309 -0.146", "H 0.812 -3.586 -2.949", "H 2.388 -3.681 -1.130", "H 2.302 -0.300 -2.462", "H -0.870 1.481 -2.628", "H -1.144 -0.680 -3.613", "H 2.897 -0.947 1.077", "H 2.089 1.293 0.798", "H 0.230 -0.264 3.479", "H 1.104 -3.672 2.537", "H -1.262 -3.551 2.971", "H -1.356 3.065 -1.457", "H 0.577 2.748 2.757", "H 0.302 3.163 1.253", "H 2.658 2.597 -1.695", "H 1.336 3.090 -0.970", "H 2.848 4.025 0.204", "H 2.201 4.071 1.601"], "intermediate 1": ["F -0.851 0.747 2.236", "Si -0.559 1.270 0.535", "Si -1.069 -0.913 -0.241", "Si -0.328 -2.454 1.365", "Si 1.970 -2.169 1.760", "Si 3.106 -2.565 -0.257", "Si 2.388 -1.038 -1.889", "Si 0.089 -1.378 -2.226", "Si 2.896 1.123 -1.123", "Si 1.752 1.565 0.878", "Si 2.489 0.008 2.471", "O -0.508 1.729 -1.266", "O -0.191 3.141 -1.445", "O -4.596 1.222 0.019", "O -3.031 1.547 -2.234", "O -3.588 0.270 2.464", "H -1.497 2.406 0.774", "H -2.528 -1.131 -0.469", "H -1.087 -2.321 2.639", "H -0.533 -3.852 0.883", "H 2.431 -3.158 2.780", "H 2.852 -3.961 -0.717", "H 4.576 -2.429 -0.045", "H 3.130 -1.306 -3.158", "H -0.400 -0.551 -3.364", "H -0.096 -2.806 -2.623", "H 4.372 1.184 -0.907", "H 2.576 2.128 -2.174", "H 2.116 2.934 1.356", "H 1.872 0.268 3.802", "H 3.967 0.088 2.658", "H -1.008 3.587 -1.153", "H -5.000 2.093 0.152", "H -4.020 1.330 -0.779", "H -2.081 1.579 -1.946", "H -3.090 0.774 -2.816", "H -2.623 0.429 2.463", "H -3.898 0.611 1.595"], "saddle 1": ["F 2.988 1.570 -1.247", "Si 1.330 1.202 -1.361", "Si 0.849 1.903 0.848", "Si 0.223 0.173 2.309", "Si -1.815 -0.803 1.687", "Si -3.474 0.855 1.762", "Si -2.917 2.594 0.289", "Si -0.863 3.509 0.945", "Si -2.623 1.728 -1.868", "Si -0.890 0.129 -1.889", "Si -1.640 -1.608 -0.508", "O 1.551 -0.437 -1.795", "O 3.047 -1.002 -1.910", "O 3.779 -1.248 0.687", "O 2.055 -3.383 0.851", "O 2.167 -3.617 -1.887", "H 1.066 2.246 -2.401", "H 2.046 2.551 1.475", "H 1.280 -0.874 2.368", "H 0.095 0.732 3.688", "H -2.164 -1.895 2.646", "H -4.793 0.272 1.382", "H -3.609 1.384 3.150", "H -3.980 3.642 0.321", "H -0.534 4.668 0.065", "H -0.963 4.037 2.337", "H -2.301 2.864 -2.781", "H -3.919 1.160 -2.349", "H -0.934 -0.402 -3.292", "H -0.685 -2.754 -0.517", "H -2.967 -2.159 -0.918", "H 2.791 -1.954 -2.012", "H 3.525 -0.458 1.188", "H 3.544 -1.049 -0.257", "H 2.642 -2.587 0.907", "H 1.174 -3.060 1.094", "H 2.099 -3.631 -0.899", "H 2.822 -4.297 -2.105"], "the products' complex": ["F -1.759 -0.358 3.535", "Si -1.420 -0.070 1.814", "Si 0.379 -1.584 1.987", "Si 1.160 -2.570 0.001", "Si 2.238 -1.134 -1.521", "Si 3.887 0.111 -0.407", "Si 2.893 1.297 1.356", "Si 2.135 -0.310 2.889", "Si 1.185 2.656 0.486", "Si -0.395 1.427 -0.762", "Si 0.780 0.412 -2.520", "O -1.096 0.199 0.074", "O -3.003 -0.540 1.424", "O -4.477 1.190 -0.211", "O -2.366 -1.593 -1.548", "O -3.657 0.442 -2.829", "H -1.170 1.366 2.138", "H 0.140 -2.698 2.958", "H 0.049 -3.266 -0.712", "H 2.155 -3.627 0.350", "H 2.888 -1.974 -2.572", "H 4.547 1.042 -1.366", "H 4.942 -0.792 0.137", "H 3.919 2.166 2.007", "H 3.309 -1.154 3.260", "H 1.677 0.365 4.138", "H 1.823 3.607 -0.473", "H 0.578 3.479 1.569", "H -1.421 2.385 -1.271", "H -0.135 -0.274 -3.475", "H 1.573 1.411 -3.291", "H -3.515 -0.799 2.204", "H -3.950 0.575 0.345", "H -4.208 0.984 -1.131", "H -1.684 -2.083 -2.031", "H -1.873 -1.013 -0.915", "H -3.148 -0.329 -2.474", "H -2.982 1.053 -3.162"], "intermediate 2": ["F -1.135 2.464 1.846", "Si -0.504 1.772 0.284", "Si 0.829 0.275 1.541", "Si 3.131 0.604 1.193", "Si 3.774 0.054 -0.992", "Si 3.295 -2.215 -1.352", "Si 0.990 -2.585 -1.107", "Si 0.405 -1.991 1.086", "Si -0.120 -1.201 -2.639", "Si 0.210 1.027 -1.974", "Si 2.488 1.382 -2.431", "O -5.003 0.050 1.452", "O -4.402 1.350 1.625", "O -2.606 1.091 3.589", "O -2.099 1.375 -0.152", "O -3.259 -1.063 -0.287", "H 0.052 3.129 -0.012", "H 0.631 0.428 3.018", "H 3.893 -0.231 2.169", "H 3.493 2.024 1.471", "H 5.238 0.292 -1.168", "H 4.062 -3.055 -0.386", "H 3.730 -2.615 -2.721", "H 0.699 -4.033 -1.336", "H 1.209 -2.823 2.030", "H -1.025 -2.320 1.346", "H -1.566 -1.567 -2.672", "H 0.412 -1.500 -4.004", "H -0.497 1.843 -3.025", "H 2.862 1.084 -3.846", "H 2.872 2.807 -2.192", "H -3.836 1.229 2.439", "H -1.963 1.618 3.058", "H -2.751 1.600 4.400", "H -2.794 1.577 0.509", "H -2.714 -0.244 -0.382", "H -4.396 -0.391 0.792", "H -3.608 -1.239 -1.174"], "saddle 2": ["F 0.754 -2.249 -0.726", "Si 1.264 -0.711 -0.061", "Si -0.414 0.497 -1.191", "Si -2.226 -0.984 -1.391", "Si -2.886 -1.724 0.740", "Si -3.634 0.151 1.939", "Si -1.882 1.697 2.157", "Si -1.166 2.360 0.021", "Si -0.103 0.688 3.311", "Si 0.649 -1.207 2.150", "Si -1.149 -2.707 1.982", "O 2.920 0.423 -3.344", "O 4.292 -0.051 -3.283", "O 2.210 1.096 0.555", "O 2.907 2.114 -1.604", "O 1.494 -1.896 -3.518", "H 2.640 -0.894 -0.564", "H 0.013 0.945 -2.547", "H -1.888 -2.142 -2.263", "H -3.400 -0.298 -2.006", "H -4.012 -2.695 0.609", "H -4.111 -0.258 3.290", "H -4.779 0.790 1.230", "H -2.354 2.889 2.921", "H -2.300 3.007 -0.696", "H -0.084 3.377 0.157", "H 1.005 1.677 3.452", "H -0.543 0.310 4.682", "H 1.771 -1.835 2.910", "H -0.721 -3.990 1.362", "H -1.688 -3.029 3.336", "H 4.722 0.436 -4.006", "H 2.889 1.258 -2.488", "H 1.800 1.766 1.121", "H 2.269 2.793 -1.866", "H 2.514 1.590 -0.346", "H 1.997 -1.046 -3.412", "H 1.230 -2.150 -2.616"], "saddle 3": ["F -1.288 -1.833 1.822", "Si -0.323 -1.945 0.496", "Si -1.727 -1.705 -1.373", "Si -0.550 -2.393 -3.283", "Si 1.373 -1.070 -3.486", "Si 0.680 1.144 -3.827", "Si -0.473 1.887 -1.923", "Si -2.365 0.544 -1.574", "Si 0.961 1.787 -0.064", "Si 1.470 -0.442 0.443", "Si 2.610 -1.219 -1.497", "O 0.619 -0.376 3.965", "O 0.489 0.595 2.871", "O -1.986 1.314 2.703", "O 2.599 2.058 3.268", "O -2.129 -0.509 4.726", "H 0.221 -3.330 0.552", "H -2.930 -2.565 -1.167", "H -1.419 -2.251 -4.484", "H -0.186 -3.831 -3.148", "H 2.185 -1.535 -4.649", "H 1.860 2.022 -4.062", "H -0.196 1.228 -5.029", "H -0.911 3.299 -2.125", "H -3.320 0.699 -2.705", "H -3.065 0.969 -0.328", "H 2.229 2.483 -0.427", "H 0.342 2.534 1.058", "H 2.475 -0.666 1.512", "H 3.033 -2.640 -1.322", "H 3.860 -0.421 -1.670", "H -0.303 -0.473 4.292", "H -2.334 0.987 1.861", "H -0.999 1.043 2.719", "H 2.317 2.979 3.175", "H 1.758 1.510 3.100", "H -2.314 -0.052 5.560", "H -2.264 0.175 4.022"]}, "notes_on_the_results": {"doubts": ["By ωB97M-V, the way into intermediate 2 is within 4 kJ/mol of the highest top still to be crossed, so it's uncertain whether that minimum is reached. With it the barrier is 41 kJ/mol.", "The highest point of the climb is held point 1, and no saddle, so the barrier is only a rough one."]}, "run_times": ["search by a learned potential (OrbMol-v2) plus a model of solvation (38 atoms): 944 s on 32 vCPUs (AMD EPYC).", "convergence of saddles, with the descents to their ends, by B3LYP-D4 in C-PCM water, in PySCF, 7 runs (38 atoms): 1,191 to 3,150 s each on 32 vCPUs (AMD EPYC, Intel Xeon).", "relaxation of the lowest candidates by B3LYP-D4 in C-PCM water, in PySCF, 4 runs (38 atoms): 1,157 to 1,482 s each on 32 vCPUs (AMD EPYC, Intel Xeon).", "vibrations by B3LYP-D4 in C-PCM water, in PySCF, 18 runs (26 to 38 atoms): 704 to 2,609 s each on 32 vCPUs (AMD EPYC, Intel Xeon).", "def2-TZVPD single points in PySCF, in four functionals in SMD water, and in ωB97M-V also in C-PCM and a vacuum, 11 runs (38 atoms): 865 to 1,461 s each on 16 vCPUs (AMD EPYC, Intel Xeon).", "search by a learned potential (OrbMol-v2) plus a model of solvation, 4 runs (12 to 27 atoms): 46 to 372 s each on 16 vCPUs (AMD EPYC).", "relaxation of the lowest candidates by B3LYP-D4 in C-PCM water, in PySCF, 2 runs (26 to 27 atoms): 101 to 117 s each on 16 vCPUs (AMD EPYC, Intel Xeon).", "relaxation of the lowest candidates by B3LYP-D4 in C-PCM water, in PySCF, 4 runs (3 to 12 atoms): 17 to 139 s each on 4 vCPUs (AMD EPYC).", "vibrations by B3LYP-D4 in C-PCM water, in PySCF, 4 runs (3 to 12 atoms): 7 to 170 s each on 4 vCPUs (AMD EPYC).", "search by a learned potential (OrbMol-v2) plus a model of solvation, with no result as it stopped with an error: 42 s on 16 vCPUs (Intel Xeon).", "def2-TZVPD single points in PySCF, in four functionals in SMD water, and in ωB97M-V also in C-PCM and a vacuum, 4 runs (3 to 12 atoms): 18 to 158 s each on 4 vCPUs (AMD EPYC, Intel Xeon).", "search by a learned potential (OrbMol-v2) plus a model of solvation, 2 runs (3 to 4 atoms): 10 to 60 s each on 4 vCPUs (AMD EPYC).", "def2-TZVPD single points in PySCF, in four functionals in SMD water, and in ωB97M-V also in C-PCM and a vacuum, 2 runs (26 to 27 atoms): 558 to 660 s each on 8 vCPUs (AMD EPYC, Intel Xeon)."]}